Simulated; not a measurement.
{"formula": "CaAg", "space_group": "Pm-3m", "property": "optical response and colour of a metal", "method": {"name": "r²SCAN", "program": "dft", "known_error": "In our tests on 21 metals, its reflectance near 633 nm missed the measured one by 4 percentage points in the median, but by 19 to 28 in copper, TiN and AuAl₂, and in an earlier test by 38 in VN."}, "notes": ["The spectrum is that of independent particles, without local fields or spin–orbit coupling. The free electrons' damping isn't calculated, but taken as 0.1 eV. The transitions between bands are smeared by 0.1 eV, and their lifetimes, which would smooth peaks and dips, are left out.", "A reflectance is a flat surface's at normal incidence, and the colour is that of its mirror reflection in daylight. They and ε are means over polarisations. The film is free-standing and has that mean ε, and the sunlight is AM1.5G. The sphere is far smaller than the wavelength, and a value for a range is a mean over photon energy. The dip is the lowest clear local minimum from 390 to 750 nm, and its place is only rough.", "r²SCAN puts the filled d bands of Ag too high, so any transitions from them begin too low, in a true metal by some tenths of an eV.", "The lowest plasmon is taken as the first energy at which ε₁ rises through zero with an ε₂ under 2, or under 5 if that zero is sharp. The strongest peak of energy loss can lie far higher. Over 8 eV ε₁ often grazes zero, so the plasmon can be many eV wide, and another zero could have counted. Its energy hasn't been tested against measurement."], "caution": "The crystal's structure or ground state is in some doubt; see the notes after the results.", "structure": {"cell": {"a": 3.686}, "sites": [["Ca", "1a", 0, 0, 0], ["Ag", "1b", 0.5, 0.5, 0.5]], "relaxed_in": "r²SCAN", "starting_structure": "a calculated one from the Alexandria database"}, "values": {"unscreened_plasma_energy_of_free_electrons_eV": 6.57, "lowest_plasmon_eV": 10.16, "interband_onset_eV": null, "reflectance_percent": {"450 nm": 51, "550 nm": 68, "633 nm": 70, "650 nm": 68}, "permittivity_at_633_nm": {"ε1": -10, "ε2": 8.9}, "dip_in_reflectance": {"wavelength_nm": 720, "reflectance_percent": 59}, "interband_ε2": {"0.5 eV": 1.0, "0.75 eV": 1.7, "1 eV": 2.9, "1.25 eV": 4.6, "1.5 eV": 6.8, "2 eV": 7.5, "3 eV": 3.8, "5 eV": 2.5}, "plasmonic_quality_−ε1/ε2_at_633_nm": 1.1, "colour_CIELAB": {"L*": 86, "a*": -3, "b*": 14, "C*": 14}, "sunlight_absorbed_by_an_opaque_piece_percent": 29, "daylight_through_a_10_nm_film_percent": 51, "absorption_of_a_small_sphere_in_water_um2_per_um3": {"400 to 700 nm": 48, "700 to 1350 nm": 7.7}, "mean_interband_ε2_from_800_to_2500_nm": 3.4}, "ground_state": {"method": "r²SCAN", "program": "dft", "energy_above_hull_meV_per_atom": 30, "magnetic_order": "none"}, "notes_on_the_results": {"notes": ["The mean ε₁ first rises through zero at 3.96 eV, but with an ε₂ of 2.4 that is too damped to count as a plasmon. With such a loss a zero counts only if its width is under a fifth of its energy, and this one's width is 0.93 eV. The lowest zero that is sharp, or has little loss, is the plasmon at 10.16 eV.", "Up to 8 eV, the mean ε₂ of the transitions between bands has local peaks of 12 at 1.8 eV, 4.6 at 4.5 eV and 4.4 at 6.1 eV. It is already over 1 at 0.3 eV, the lowest energy that is looked at, so no onset is given. A clear window, in which it stays under 1 just above the plasmon, is looked for only where the plasmon lies under 5 eV.", "Between 0.5 and 5 eV, a small sphere of it in water absorbs with its most prominent peak at 3.40 eV, where its cross-section for each volume is 88 μm² per μm³ and ε is −1.8 + 3.2i. The sphere's plasmon needs ε₁ near −3.5 and a small ε₂.", "The remaining notes are on the crystal's structure and ground state.", "The crystal lies 30 meV per atom above another structure of this formula, one built by analogy with a form of SrAg, in space group Pnma.", "Another structure of this formula, a measured one (COD 1509163) in space group Cmcm, lies 29 meV per atom below the crystal."]}, "run_times": {"this_property": ["r²SCAN single point with independent-particle optics (2 atoms, 1,372 k-points, 36 bands, k·p interpolation between the k-points): 15 s on 4 vCPUs (Intel Xeon)."]}}